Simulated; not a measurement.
{"formula": "ZrTiPd14", "space_group": "P4/mmm", "property": "Bader charges", "method": {"name": "r²SCAN, with Bader's analysis of the density", "program": "our DFT code", "known_error": "In our tests on over 100 crystals, our DFT code's and VASP's mean charges of an element differed by 0.01 e in the median, and by about 0.3 e at most, in perchlorates, where our DFT code's match a calculation with all the electrons."}, "notes": ["Sites are numbered by element in the order of the structure's list, and are given only where an element's atoms differ by 0.05 e or more.", "A Bader charge is not an oxidation state: in a salt it's usually smaller, and in an alloy it also counts how the atoms share the space.", "Our own script averages the atoms' charges, and gives any maximum of the density on a bond between two like atoms of a non-metal or metalloid to those atoms.", "Electrons between the atoms, as in an electride, count as an atom's unless the density has a maximum there."], "values": {"mean_charges_e": {"Zr": 1.83, "Ti": 1.62, "Pd": -0.25}, "charges_of_unlike_sites_e": {"Pd1": -0.05, "Pd2": -0.05, "Pd3": -0.06, "Pd4": -0.45, "Pd5": -0.29}, "mean_basin_volumes_Å3": {"Zr": 11.9, "Ti": 9.5, "Pd": 15.8}}, "structure": {"cell": {"a": 5.57, "c": 7.841}, "sites": [["Zr", "1a", 0, 0, 0], ["Ti", "1c", 0.5, 0.5, 0], ["Pd", "1b", 0, 0, 0.5], ["Pd", "1d", 0.5, 0.5, 0.5], ["Pd", "2e", 0, 0.5, 0.5], ["Pd", "2f", 0, 0.5, 0], ["Pd", "8r", 0.2528, 0.2528, 0.2455]], "relaxed_in": "r²SCAN", "starting_structure": "a calculated one from the Alexandria database"}, "ground_state": {"method": "r²SCAN", "program": "our DFT code", "energy_above_hull_meV_per_atom": 34, "magnetic_order": "none"}, "run_times": {"this_property": ["Our DFT code, r²SCAN single point with Bader charges (16 atoms, 864 k-points): 51 s on 16 vCPUs (Intel Xeon)."]}}